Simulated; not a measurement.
{"formula": "EuSnSbO6", "space_group": "P312", "property": "magnetic ordering temperature, exchange couplings and magnons", "method": {"name": "r²SCAN+U (U = 5.4 eV on Eu) linear response, with a classical Monte Carlo", "program": "The DFT code and UppASD 6.0.2", "known_error": "Our tests had too few crystals with such spins to give its error."}, "notes": ["These values belong to the calculated collinear order, which may well not be the real one, and another order would have others.", "The spins are turned slightly, with all the electrons free to relax, and the energy is mapped on E = −Σ J e·e over pairs of unit vectors, so a positive J favours parallel spins.", "The response is on a k-mesh of 192 points, with 102 empty bands and a smearing of 0.05 eV.", "The Curie–Weiss temperature is much rougher than an ordering temperature, and can have the wrong sign where couplings compete.", "With the same couplings, quantum spins S would have mean-field and Curie–Weiss temperatures (S + 1)/S times as large as these classical ones.", "The model leaves out the spins' dipolar energy, which matters where they order at a few kelvin.", "With a U the couplings and magnons may still be too strong. Classical spins order too low, which can hide that in the temperature.", "The values leave out spin–orbit coupling.", "The remaining notes are on the crystal's structure and ground state.", "r²SCAN puts Eu's filled 4f levels too high, which narrows the gap of a compound of divalent Eu or closes it, and its volume can be 5% too small. It also binds trivalent Eu too weakly, by about 0.6 eV for each Eu atom beyond its usual error, in our test against measurement.", "Beside the open 4f shell of trivalent Ce, Eu or Yb, the gap in r²SCAN usually opens at the 4f levels, and was 4 to 8 times too narrow in our tests on five oxides.", "r²SCAN can choose the wrong magnetic order, or give one to a crystal that really has none."], "caution": "Some of these results are doubtful; see the notes after them.", "values": {"curie_temperature_K": null}, "structure": {"cell": {"a": 5.314, "c": 4.981}, "sites": [["Eu", "1a", 0, 0, 0], ["Sn", "1d", "1/3", "2/3", 0.5], ["Sb", "1f", "2/3", "1/3", 0.5], ["O", "6l", 0.3659, 0.0105, 0.2788]], "relaxed_in": "r²SCAN", "starting_structure": "a calculated one, made by putting other elements into a structure from the Materials Project or the Crystallography Open Database and relaxing it with the learned potential PET-OMat"}, "ground_state": {"method": "r²SCAN", "program": "dft", "energy_above_hull_meV_per_atom": 28, "magnetic_order": "ferromagnetic", "kind_of_order_is_decided_in_this_method": false}, "notes_on_the_results": {"notes": ["None of the figures below is given as a value, since its Eu has the moment of the trivalent ion, whose real orbital moment cancels its spin, so that the real crystal may lack the model's spins on Eu.", "In this calculation it is an insulator. Its spins are Eu 6.00 μB, with what they induce around them.", "The chief couplings in meV, each with the first atom's number of such neighbours: Eu–Eu 0.00 (2 at 4.98 Å), +0.01 (6 at 5.31 Å), −0.03 to 0.00 (12 at 7.28 Å).", "All of one atom's couplings add up to: Eu −0.04 meV. The model fades them out between 7 and 14 Å, and each sum is of the faded ones, though the chief couplings are given whole. Pairs that the crystal's symmetry relates have different couplings in this order, which no Heisenberg model on a rigid lattice would give. One cause may be that the order strains the cell, so that the pairs' lengths differ from those listed by up to 0.04 Å. The couplings are therefore averaged, and then add up to: Eu −0.04 meV.", "Cooled in UppASD, the model ends in another collinear order, 0.13 meV per spin below this order. In that state the Eu–Eu pairs at 4.98 Å that are parallel in this order have a mean cosine of −1.00, and the Eu–Eu pairs at 7.28 Å that are parallel in this order have a mean cosine of −1.00. That is for the averaged couplings. With those that were calculated, a small turn lowers this order's energy markedly, so a canted state or another order may lie lower.", "In a classical Monte Carlo (UppASD) the cooled state orders at 0.72 K, against 0.86 K in mean field. That state isn't the collinear order that was calculated. Couplings from small turns may not hold so far from the calculated order, so they suggest only that turning some spins would lower it. The Curie–Weiss temperature is −0.17 K for these classical spins.", "In our tests this response put near neighbours' couplings up to about 4 meV too far in favour of the order that it started from. With couplings as weak as these, that can decide whether the order is stable, and raise its temperature and its magnons' energies and speeds.", "The remaining notes are on the crystal's structure and ground state.", "Its Eu has a moment of about 6 μB, which marks it as trivalent, or nearly so. The real trivalent ion has no moment in its ground state, since its orbital moment, which is left out here, cancels its spin. r²SCAN also puts its one empty majority-spin 4f level at or just above the Fermi level, which closes any real gap or makes it far too narrow.", "The magnetic order is undecided, since the lowest states are too close to rank with confidence.", "A distortion to a lower symmetry strains the crystal by up to 0.6% and shifts atoms by up to 0.01 Å, which is averaged out in the structure that is given."]}, "run_times": {"this_property": ["r²SCAN+U single point (9 atoms, 120 k-points, spin-polarised, light settings): 37 s on 4 vCPUs (Intel Xeon).", "r²SCAN+U single point with exchange couplings (9 atoms, 192 k-points, spin-polarised): 6.5 min on 16 vCPUs (Intel Xeon).", "UppASD, classical Heisenberg Monte Carlo temperature scan with the model's ground state (1 spin and 41 couplings per cell, supercells of some thousands of spins): 27 s on 16 vCPUs (AMD EPYC).", "Together these used 1.9 vCPU-hours."]}}